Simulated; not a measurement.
{"formula": "BaSbO(BO3)", "space_group": "Pnma", "property": "Seebeck coefficient against doping and temperature", "of": {"carriers": "holes"}, "method": {"name": "Boltzmann equation at a constant relaxation time, on r²SCAN's bands with spin–orbit coupling", "program": "The DFT code and BoltzTraP2 26.3.1", "known_error": "In our only tests with gaps over 1 eV in r²SCAN, on three oxides and TiCoSb, whose gaps reach 2.2 eV, it fell short of all 14 measured coefficients, typically by a third. Our checks add no k-points between the lines that a note describes, so a value can occasionally be off by several times what they show, above all where many bands cross near an edge, as in a supercell."}, "notes": ["Each mass is that of one parabolic band with as many holes and the same conductivity or Seebeck coefficient.", "While one sign of carrier conducts, the coefficient depends on how the relaxation time changes with energy, and not on its length. The second set of values has scattering in proportion to the density of states, which in doped crystals missed measurements by more, nearly always falling short, and sometimes had the wrong sign.", "Doping only moves the Fermi level in the static crystal's bands, which is crude at 10²¹ per cm³. Phonon drag and polarons are left out, and whether the crystal can be so doped or so heated isn't calculated.", "The remaining notes are on the crystal's structure and ground state.", "The gap in r²SCAN is typically 20 to 30% too narrow, by our tests."], "caution": "Some of these results are doubtful; see the notes after them.", "values": {"net_doping_per_cm3": [1e+18, 1e+19, 1e+20, 1e+21], "seebeck_coefficient_microvolt_per_K": {"300 K": [750, 552, 353, 151], "600 K": [789, 591, 392, 190], "900 K": [807, 609, 410, 208]}, "seebeck_coefficient_with_scattering_by_density_of_states_microvolt_per_K": {"300 K": [757, 559, 360, 160], "600 K": [802, 604, 405, 204], "900 K": [819, 620, 422, 219]}, "seebeck_coefficient_by_axis_microvolt_per_K": {"a": {"300 K": [711, 513, 313, 106], "600 K": [735, 537, 337, 128], "900 K": [751, 553, 353, 147]}, "b": {"300 K": [754, 555, 356, 154], "600 K": [792, 594, 395, 193], "900 K": [810, 611, 412, 210]}, "c": {"300 K": [716, 518, 318, 112], "600 K": [743, 544, 345, 137], "900 K": [762, 564, 364, 160]}}, "conductivity_over_relaxation_time_1e18_per_ohm_m_s": {"300 K": [0.012, 0.12, 1.2, 12], "600 K": [0.011, 0.11, 1.1, 10], "900 K": [0.0095, 0.095, 0.95, 9.1]}, "conductivity_over_relaxation_time_by_axis_1e18_per_ohm_m_s": {"a": {"300 K": [0.0022, 0.022, 0.22, 1.8], "600 K": [0.0014, 0.014, 0.13, 1.1], "900 K": [0.00092, 0.0092, 0.091, 0.76]}, "b": {"300 K": [0.033, 0.33, 3.3, 33], "600 K": [0.03, 0.3, 3.0, 29], "900 K": [0.027, 0.27, 2.7, 26]}, "c": {"300 K": [0.00095, 0.0095, 0.094, 0.79], "600 K": [0.00061, 0.0061, 0.06, 0.51], "900 K": [0.00043, 0.0043, 0.043, 0.37]}}, "fermi_level_below_the_valence_band_top_eV": {"300 K": [-0.17, -0.11, -0.05, 0.02], "600 K": [-0.38, -0.27, -0.14, -0.01], "900 K": [-0.61, -0.43, -0.25, -0.05]}, "conductivity_mass_in_electron_masses": {"300 K": [2.3, 2.3, 2.3, 2.4], "600 K": [2.6, 2.6, 2.6, 2.7], "900 K": [3.0, 3.0, 3.0, 3.1]}, "seebeck_mass_in_electron_masses": {"300 K": [7.3, 7.3, 7.2, 6.2], "600 K": [4.9, 4.9, 4.9, 4.4], "900 K": [3.8, 3.8, 3.7, 3.4]}, "highest_power_factor_over_relaxation_time_1e10_W_per_m_K2_s": {"300 K": 28, "600 K": 37, "900 K": 39}, "doping_at_that_power_factor_per_cm3": {"300 K": 7e+20, "600 K": 1e+21, "900 K": 1e+21}, "seebeck_coefficient_at_that_power_factor_microvolt_per_K": {"300 K": 182, "600 K": 190, "900 K": 208}, "gap_of_these_bands_eV": 4.06}, "structure": {"cell": {"a": 8.662, "b": 5.076, "c": 9.824}, "sites": [["Ba", "4c", 0.0063, 0.25, 0.1883], ["Sb", "4c", 0.1964, 0.25, 0.5523], ["B", "4c", 0.298, 0.25, 0.9511], ["O", "4c", 0.3036, 0.25, 0.0908], ["O", "4c", 0.4132, 0.25, 0.5802], ["O", "8d", 0.2061, 0.5101, 0.3856]], "relaxed_in": "r²SCAN", "starting_structure": "a guess, made by putting other elements into another crystal's structure, and relaxing or resizing it with learned potentials"}, "ground_state": {"method": "r²SCAN", "program": "dft", "energy_above_hull_meV_per_atom": 0, "magnetic_order": "none"}, "notes_on_the_results": {"notes": ["The bands have a gap of 4.06 eV, against a gap of 4.08 eV without spin–orbit coupling.", "Within 0.3 eV of their top, the valence bands have maxima at the zone-boundary point k = (0.5, 0.5, 0) (one valley, shared by 4 bands). Here k is in the reciprocal axes of the conventional cell. Valleys with a barrier of under 15 meV between them count as one. Where two bands cross, the interpolation can make the crossing look like a valley.", "The sums count the calculated bands' states within 1.2 eV of the band edges, with BoltzTraP2's limit on the Fermi function's argument (fd._FD_XMAX) set to 60. For the second set, our script finds the mean squared velocity at each energy in bins of 0.005 meV, on up to eight randomly shifted k-meshes.", "BoltzTraP2 interpolated the bands from 488 k-points that symmetry leaves distinct, and misses further points near the edges by about 1 meV. The crystal's lattice planes lie up to 9.8 Å apart, so each k-point near a band edge was put on a line of 12 across the zone, at right angles to those planes. As a check, the sums were repeated with lines of half as many, and with a Fourier series that is smoother from one line to the next, each time with other random shifts. That changes the given tables of Seebeck coefficients and conductivities by 3% or less, with a coefficient's size taken as at least 86 μV/K and at most 500.", "The values without an axis are for grains of all orientations side by side. It can conduct under 5% as well along a and along c as it does at best, so the coefficient there is of little use.", "The highest power factor is sought among the dopings of 10¹⁷ to 10²¹ per cm³ that give the coefficient the carriers' own sign, and leave the Fermi level within 0.5 eV of the gap. At 600 and 900 K it is still rising at one of those limits."]}, "run_times": {"this_property": ["r²SCAN+SOC single point with band energies, 3 runs (28 atoms, 24 k-points): from 61 s (bands at 24 k-points) to 2.5 min (bands at 133 k-points) on 16 vCPUs (Intel Xeon), summing to 5.2 min.", "r²SCAN+SOC single point with band energies, 2 runs (28 atoms, 24 k-points): 1.9 min (bands at 131 k-points) and 2.0 min (bands at 132 k-points) on 16 vCPUs (Intel Xeon).", "BoltzTraP2, band interpolation and Boltzmann transport, 3 runs (28 atoms, 18 bands): from 37 s (488 irreducible k-points) to 39 s (344 irreducible k-points) on 4 vCPUs (AMD EPYC), summing to 1.9 min.", "BoltzTraP2, band interpolation and search for valleys (28 atoms, 18 bands, 231 irreducible k-points): 2 s on 4 vCPUs (AMD EPYC).", "Together these used 2.6 vCPU-hours."]}}